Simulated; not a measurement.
{"formula": "NiIr5Ga6", "space_group": "P2/m", "property": "orbital make-up of the electronic states", "method": {"name": "r²SCAN, with Löwdin's projections of the states", "program": "our DFT code", "known_error": "In our tests on 61 crystals, our DFT code and VASP agreed within 0.05 eV on a centre and 1 point on a share nine times in ten, but another choice of orbitals often changes a share by 10 to 60% of itself, and typically moves a centre by 0.1 eV, or by 0.3 for an early metal's d and 0.7 for a metal's p."}, "notes": ["Our DFT code projects the states on free atoms' orbitals, made orthogonal by Löwdin's method, and our own script averages over energy, so counts and shares are approximate.", "A shell's centre is the mean energy of the middle 80% of its filled states, over all its element's atoms, and its marks are the means around their 10% and 90% points. Its count includes its share of the bonds, so a formally empty shell has one too.", "Energies are from the Fermi level, and states are counted down to −12 eV, or −17 for Ga 4s and Ga 4p. A shell may have gaps between its marks, so its centre is a mean and needn't be a level. Weight in a distant band can pull a mark far out, and the centre too.", "Densities of states are of both spins, and are converged to about 5%, except beside narrow peaks and in dips. Those at the Fermi level are averaged over about 0.1 eV, so beside a steep edge they take in its tail.", "The rest of the states lies in shells that aren't named, such as most elements' outer s, or in no orbital, as between the atoms. Most metals' empty p shells aren't projected on, so their neighbours' counts and shares take in part of that weight.", "These states are calculated without spin–orbit coupling, which would split Ir 5d."], "values": {"filled_shells": {"Ni 3d": {"electrons_per_atom": 8.9, "centre_eV": -2.07, "lower_mark_eV": -3.7, "upper_mark_eV": -1.1}, "Ir 5d": {"electrons_per_atom": 8.1, "centre_eV": -3.33, "lower_mark_eV": -6.2, "upper_mark_eV": -1.3}, "Ga 4s": {"electrons_per_atom": 1.0, "centre_eV": -8.41, "lower_mark_eV": -11.1, "upper_mark_eV": -4.6}, "Ga 4p": {"electrons_per_atom": 2.2, "centre_eV": -5.26, "lower_mark_eV": -9.6, "upper_mark_eV": -1.8}}, "states_at_the_fermi_level_per_eV_per_atom": 0.29, "mean_states_per_eV_per_atom_in_ranges_from_the_fermi_level": {"−1.5 to 0 eV": 0.46, "−0.3 to 0 eV": 0.33, "0 to 0.3 eV": 0.28, "0 to 1.5 eV": 0.37}, "shares_at_the_fermi_level_percent": {"Ir 5d": 52, "Ga 4p": 18, "Ni 3d": 13, "Ga 4s": 7, "the rest": 9}, "states_at_the_fermi_level_per_eV_per_atom_of_its_element": {"Ni 3d": 0.47, "Ir 5d": 0.36, "Ga 4s": 0.044, "Ga 4p": 0.11}}, "structure": {"cell": {"a": 4.341, "b": 5.818, "c": 6.645, "beta": 102.77}, "sites": [["Ni", "1a", 0, 0, 0], ["Ir", "1b", 0, 0.5, 0], ["Ir", "2m", 0.3182, 0, 0.6702], ["Ir", "2n", 0.3235, 0.5, 0.6642], ["Ga", "2j", 0.5, 0.2453, 0], ["Ga", "4o", 0.1758, 0.2482, 0.3289]], "relaxed_in": "r²SCAN", "starting_structure": "a calculated one from the Alexandria database"}, "ground_state": {"method": "r²SCAN", "program": "our DFT code", "energy_above_hull_meV_per_atom": 30, "magnetic_order": "none"}, "notes_on_the_results": {"notes": ["Within 1.5 eV of the Fermi level the density of states, per eV and atom and averaged over about 0.1 eV, is highest (1.15) at the lower end of that range. Within 1.5 eV of the Fermi level it is lowest (0.28) at +0.15 eV."]}, "run_times": {"this_property": ["Our DFT code, r²SCAN single point with density of states (12 atoms, 324 k-points, 1,920-point k-mesh for the density of states): 68 s on 16 vCPUs (AMD EPYC)."]}}